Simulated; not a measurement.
{"formula": "Ru2O5", "space_group": "C2/m", "property": "dielectric response", "method": {"name": "r²SCAN finite displacements for the vibrations and the Born charges, by forces and Berry phases, and PBEsol+U (U = 3.5 eV on Ru) perturbation theory for the electronic permittivity, at 0 K, in its magnetic order", "program": "dft", "known_error": "In our tests on magnetic insulators, nearly all with a U, PBEsol's electronic permittivity on its own structures was typically 17% above the measured one (17 crystals, whose mean errors ran from 5 to 40%), and in CrN, where it stood in as it does here, both permittivities were about 35% above those of one measured film, but no tested crystal had a moment on a 4d or 5d metal."}, "notes": ["The indices and the reflectance, at normal incidence, hold well below the gap and above the vibrations, and the polarisability is by Clausius and Mossotti's relation. A single permittivity is a mean over directions, and the single index and the reflectance follow from the mean electronic permittivity. The principal indices are listed lowest first, and the birefringence is their spread.", "Tensors have x along a and y in the plane of a and b, and a Born tensor is that of the atom at its site's listed position, with a row for each direction of the field. An element's sites are numbered in the structure's order.", "The listed frequencies are harmonic, at Γ and transverse, with each degenerate set given once. Stability away from Γ wasn't calculated.", "The remaining notes are on the crystal's structure and ground state.", "r²SCAN can choose the wrong magnetic order, or give one to a crystal that really has none."], "caution": "Some of these results are doubtful; see the notes after them.", "structure": {"cell": {"a": 9.386, "b": 3.858, "c": 6.118, "beta": 128.14}, "sites": [["Ru", "4i", 0.087, 0, 0.8009], ["O", "2a", 0, 0, 0], ["O", "4i", 0.141, 0, 0.5435], ["O", "4i", 0.3558, 0, 0.1358]], "relaxed_in": "r²SCAN", "starting_structure": "a calculated one from the Open Quantum Materials Database"}, "values": {"static_permittivity": 25.9, "electronic_permittivity": 17.6, "ionic_permittivity": 8.34, "refractive_index": 4.19, "principal_refractive_indices": [3.125, 3.594, 5.475], "birefringence": 2.35, "reflectance_below_the_gap": 0.378, "electronic_polarisability_Å3_per_formula_unit": 17.6, "static_permittivity_tensor": [[20.4, 0, -12.4], [0, 25.2, 0], [-12.4, 0, 32.1]], "electronic_permittivity_tensor": [[16.3, 0, -9.5], [0, 12.9, 0], [-9.5, 0, 23.4]], "born_charges_e": [{"site": "Ru", "mean": 5.75, "tensor": [[4.64, 0, -0.97], [0, 6.34, 0], [-1.46, 0, 6.27]]}, {"site": "O1", "mean": -2.57, "tensor": [[-3.9, 0, 2.46], [0, -0.85, 0], [2.73, 0, -2.97]]}, {"site": "O2", "mean": -1.7, "tensor": [[-1.27, 0, 1.04], [0, -0.53, 0], [0.91, 0, -3.31]]}, {"site": "O3", "mean": -2.77, "tensor": [[-1.43, 0, -1.3], [0, -5.39, 0], [-0.81, 0, -1.48]]}], "infrared_active_frequencies_cm-1": [286, 298, 344, 363, 481, 495, 549, 629, 812], "permittivity_that_each_adds": [0.04, 0.02, 1.54, 1.34, 0.77, 2.74, 0.66, 0.78, 0.46], "other_optical_frequencies_cm-1": [144, 252, 268, 300, 370, 498, 547, 592, 678], "highest_polar_longitudinal_frequency_cm-1": 840}, "ground_state": {"method": "r²SCAN", "program": "dft", "energy_above_hull_meV_per_atom": 91, "magnetic_order": "antiferromagnetic"}, "notes_on_the_results": {"notes": ["For one entry of the Born tensor of the site O1, r²SCAN gives 2.73 e and HSE06 gives 5.27 e. So large a difference is rare in our runs, and either calculation's Born charges may be far off, as may any figure that rests on them.", "Perturbation theory here doesn't take r²SCAN with spin, so the electronic permittivity is PBEsol+U's, on the same structure. HSE06 gave no electronic permittivity. The response to a field didn't converge with the k-points of our usual mesh, and no finer one was run. So PBEsol stood in for HSE06, with a U of 3.5 eV on Ru. In our tests PBEsol+U's value was 8 to 34% above HSE06's in seven magnets, and 81% in one with a narrow gap, so it doesn't compare well with another crystal's in HSE06.", "Of the 8.34 that the ions add to the mean permittivity, 2.74 comes from the vibration at 495 cm⁻¹ (kinetic energy 94% O), 1.54 from that at 344 cm⁻¹ (83% O and 17% Ru) and 1.34 from that at 363 cm⁻¹ (78% O and 22% Ru). The polar vibrations' mean frequency, weighted by what each adds and taken over inverse squares, is 442 cm⁻¹.", "The lowest optical vibration's kinetic energy is 98% Ru, and the highest one's 96% O.", "With so narrow a gap the electronic permittivity can be far off.", "Whether it has a gap depends on its magnetic state, since it is a metal in at least one other that was tried.", "The structure's symmetry forbids piezoelectricity.", "For comparison, the crystal was relaxed again and calculated wholly in PBEsol, with a U of 3.5 eV on Ru. Its volume there is the same. Its gap on the k-mesh is then 0.59 eV. That gives a mean electronic permittivity of 17.71 and a static one of 26.0, with the lowest vibration at 146 cm⁻¹. That relaxation, and any run in PBEsol with phonons or Berry phases, count in this record's times, but not in its values.", "A separate calculation in HSE06, on the structure that is given, and free to go on to a finer k-mesh, gave a mean electronic permittivity of 12.13. HSE06 was usually the nearer to measurement in our tests on magnets, so this record's electronic permittivity and indices may be too high by more than its known error says. But with so narrow a gap HSE06's can be far off too.", "The remaining notes are on the crystal's structure and ground state.", "The crystal's relaxation began in space group P-1 with 7 atoms in the primitive cell, and ended within 0.03 Å of the higher symmetry of space group C2/m.", "The crystal lies 91 meV per atom above another structure of this formula, one from Alexandria in space group C2/c.", "Without a U, the gap in r²SCAN of a compound with moments on an open d shell can be several times too narrow.", "The ground state leaves out spin–orbit coupling, which is strong on Ru, and can change or remove the moments, and with them the order and any gap."]}, "run_times": {"this_property": ["r²SCAN finite-difference Γ-point phonons with their ground state (7 atoms, 400 k-points, spin-polarised): 3.0 min on 16 vCPUs (AMD EPYC).", "r²SCAN single point with Berry-phase polarisation, 15 runs (7 atoms, 10×10×10 k-mesh, spin-polarised): 11 to 37 s each on 16 vCPUs (AMD EPYC), summing to 5.2 min.", "HSE06 single point (7 atoms, 96 k-points, spin-polarised): 26 s on 16 vCPUs (AMD EPYC).", "HSE06 DFPT permittivity and Born charges with their ground state (7 atoms, 96 k-points, spin-polarised): 23 min on 16 vCPUs (AMD EPYC).", "PBEsol+U single point, 4 runs (7 atoms, spin-polarised): from 7 s (96 k-points) to 20 s (480 k-points) on 4 vCPUs (AMD EPYC), summing to 64 s.", "PBEsol+U single point with band energies, 2 runs (7 atoms, 400 k-points, bands at 388 k-points, spin-polarised): 15 to 18 s each on 16 vCPUs (AMD EPYC).", "PBEsol+U single point with band energies, 4 runs (7 atoms, 400 k-points, spin-polarised): from 18 s (bands at 30 k-points) to 24 s (bands at 45 k-points) on 4 vCPUs (AMD EPYC), summing to 82 s.", "PBEsol+U DFPT permittivity and Born charges with their ground state (7 atoms, 288 k-points, further k-points of its own for the field's response, spin-polarised): 33 s on 16 vCPUs (AMD EPYC).", "PBEsol+U relaxation (7 atoms, 240 k-points, spin-polarised, 6 steps): 10 s on 16 vCPUs (AMD EPYC).", "PBEsol+U DFPT Γ-point phonons, permittivity and Born charges with their ground state (7 atoms, 240 k-points, further k-points of its own for the field's response, spin-polarised): 69 s on 16 vCPUs (AMD EPYC).", "Together these used 9.1 vCPU-hours."]}}